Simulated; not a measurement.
{"material": "amorphous La₀.₈Si₀.₂O₁.₆ on 4H-SiC", "family": "amorphous insulators on GaN and silicon carbide", "design": {"channel": "4H-SiC", "host": "La", "guest": "Si", "share": 0.2, "nitrogen": 0}, "what": "band alignment of amorphous La₀.₈Si₀.₂O₁.₆ on 4H-SiC(0001)", "method": "The line-up is the mean of 10 stacks in r²SCAN, and the insulator's edges are the median of 6 vibrating cells in dielectric-dependent PBE0. All were quenched with the learned potential PET-MAD. The channel's edges are HSE06's, with spin–orbit coupling. The code is our DFT code, but for the channel's lattice and spin–orbit shift and the permittivity, which are VASP's. The interfaces are abrupt, with no interlayer. A stack has a gap if r²SCAN gives it over 0.3 eV at its one k-point. The others are averaged in, and the barriers are unsound if they are the majority. The optical permittivity is from r²SCAN in VASP.", "check_against_measurements": {"summary": "Barriers for holes were compared with 18 photoemission values from three groups, mostly of simple oxides on GaN. A change of insulator within one group's values was 0.63 eV off, against 1.03 eV for predicting no change, but among the metal oxides alone it was hardly better than predicting no change. Barriers for electrons failed the same check (1.6 eV off, no better than no change), and oxynitrides, the interface's own dipole and the other properties are unchecked.", "properties": {"barrier for holes": {"bar": "missed, with an error in a change of 0.63 eV, where 0.5 was allowed and predicting no change gives 1.03", "least_change_taken_as_resolved": "0.65 eV"}}, "failed": {"barrier for electrons": "an error in a change of 1.63 eV, against a bar of 0.50 and 1.60 for predicting no change"}}, "known_limit": "Against 12 measured cases on GaN and SiC, ten of this method's conduction edges were within about 0.8 eV, as often high as low. MgO's was about 3 eV too low, and that of an oxide of Al and Ti 1.5 eV too high. So a change in the barrier for electrons between insulators was no better than predicting none.", "caveats": ["By our own rule, a cell is partly crystallised if its cations' strongest Bragg peak is over half a perfect crystal's. Glassy ones have 0.15 to 0.4 of it, and some lie between.", "The hybrid's gaps of these glasses can miss those of real films by about 2 eV either way. Silica's is 9.9 eV against a measured 8.9 (Afanas'ev and Stesmans, 2000), and MgO's barriers on GaN are 2.3 eV for holes and 0.1 for electrons, against a measured 1.2 and 2.8 (Supardan and colleagues, 2019)."], "percent_of_stacks_with_a_gap": 100.0, "channel_gap_ev": 3.137, "values": {"electron_barrier_ev": 0.902, "hole_barrier_ev": 1.796, "insulator_gap_ev": 5.835, "density_g_cm3": 5.597, "optical_permittivity": 3.793}, "standard_errors_of_sampling": {"electron_barrier_ev": 0.165, "hole_barrier_ev": 0.165, "insulator_gap_ev": 0.046, "density_g_cm3": 0.043, "optical_permittivity": 0.048}, "partly_crystallised_but_counted_with_the_rest": {"stacks": "1 of 10", "cells_of_the_glass": "1 of 6"}, "definitions": "The barrier for holes is the channel's valence edge less the insulator's, and that for electrons is the insulator's conduction edge less the channel's. By our own rule, the glass's valence edge passes over one filled level for every 20 anions, which in oxides usually puts it 0.2 to 0.7 eV under the highest, and with nitrogen can put it further. Its conduction edge passes over up to as many empty levels that are spread over fewer than ten atoms.", "run_times": ["r²SCAN and HSE06 on the channel's crystal in our DFT code (8 atoms): 8 s on 16 vCPUs (Intel Xeon).", "melt, quench and vibrations of the glass with PET-MAD, 6 runs (91 atoms): 763 to 1,144 s each on 4 vCPUs (Intel Xeon).", "r²SCAN relaxation of the glass in our DFT code, 6 runs (91 atoms): 180 to 575 s each on 16 vCPUs (AMD EPYC, Intel Xeon).", "levels of the glass in our DFT code, once with HSE06 and twice with dielectric-dependent PBE0, 6 runs (91 atoms): 192 to 446 s each on 16 vCPUs (AMD EPYC, Intel Xeon).", "melt and quench of the insulator on the channel with PET-MAD, 10 runs (271 atoms): 751 to 9,684 s each on 16 vCPUs (AMD EPYC, Intel Xeon).", "r²SCAN relaxation of the stack in our DFT code, 10 runs (367 atoms): 260 to 487 s each on 16 vCPUs (AMD EPYC)."]}